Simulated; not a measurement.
{"material": "I4₁/amd TiO₂(101) on P4₂/mnm RuO₂(100)", "what": "A dielectric film's permittivity, and the inverse capacitance of its ideal interface, calculated in r²SCAN+rVV10", "check_against_measurements": "The interface capacitance from this method failed its check against measurements, so it is only an ideal, abrupt interface's and shouldn't be taken for a real device's. On six measured capacitors it did worse than guessing, being about 60 m²/F too low for two of amorphous Al₂O₃, for which sapphire stood in, and from 7 too low to 9 too high for the others. The permittivities were far better than guessing, but also missed the bars that were set beforehand: the static one through a few crystals with soft modes, and the electronic one narrowly.", "cell": {"method": "Both lattices are from r²SCAN+rVV10 in VASP, and the electrode is strained to fit the film. This is the pair's smallest fit, whose faces needn't be those that would grow. The learned potential PET-MAD, with D3's dispersion, relaxed 32 placings and chose the endings and how the two lie. r²SCAN+rVV10 in our DFT code then relaxed the stack to 0.01 eV/Å, within any symmetry that it nearly had, and with the electrode's last 3 Å held where that potential left it. The DFT runs have no spin. It wasn't searched for unstable modes, and nothing tests whether the two would react.", "film": {"bulk_lattice_lengths_A": [3.785, 3.785, 9.516], "atoms": 108, "thickness_between_outer_atoms_A": 20.0, "plane_at_the_interface_before_relaxing": "3 O"}, "electrode": {"bulk_lattice_lengths_A": [4.469, 4.469, 3.11], "atoms": 72, "thickness_between_outer_atoms_A": 12.6, "plane_at_the_interface_before_relaxing": "4 O", "strain_in_the_plane": "+4.4% and +0.2%"}, "shortest_distance_across": "1.86 Å, from the electrode's O to the film's Ti"}, "definitions": "The permittivity is along the film's normal. For a film of thickness t, 1/C per area is t/(ε ε₀) plus this one interface's inverse capacitance, and a capacitor's other interface adds its own. t counts from where the film would begin if all its atoms had the density of its middle, and each Å by which that plane is moved into the film adds 11.29/ε m²/F. A negative value only means that the film acts thinner than t. The added oxide thickness is the same quantity in Å of SiO₂. The electrode's imperfect screening is included. A small part of that, the Fermi level's rise within its bands, was worked out from its levels outside the program. Here t counts from 0.55 Å above the electrode's highest atom. Our DFT code's own output counts t from the input's dielectric_boundary, midway between the two sides, and lacks that small part, so it prints another value.", "with_relaxed_ions": {"method": "r²SCAN+rVV10, on 5×3 k-points with 0.15 eV of Gaussian smearing. A charged sheet over the film draws in 3×10¹² electrons per cm², and the values come from a straight line through the potential's change in the film. The ions relax in its field, at 0 K, with the film free along its normal and in shear but clamped in its plane. Constant forces cancel those that the first relaxation left.", "program": "Our DFT code (PAW, 500 eV)", "known_error": "The permittivity was a median of 4% from measurements at room temperature, on 39 crystals, but four of the five measured above 30 came out 18 to 110% too high. The inverse capacitance failed its check, and in trials on about 40 stacks a thicker film, a tighter relaxation or an electrode's finer k-mesh moved it by up to 0.8 m²/F, but for one that then fell into another structure. Along one direction, this crystal's permittivity was 18% too high in a stack and 28% in the bulk.", "warnings": ["Some of these results are doubtful; see the notes after them."], "why_null": "The film is too thin or uneven for one permittivity, which varies by 8% in its middle.", "errors_from_the_lines_bend_and_any_leak_alone": {"permittivity": 3.0, "inverse_capacitance_m2_per_F": 0.2}, "static_permittivity": null, "inverse_interface_capacitance_m2_per_F": 1.0, "added_oxide_thickness_A": 0.4, "notes_on_the_results": {"warnings": ["The gate stack's results may be inaccurate because the permittivity varies by 7.6% near the middle of the film. Use a thicker film of one material.", "So high a permittivity rests on a soft mode, and is very sensitive to the lattice and the temperature."]}}, "with_frozen_ions": {"method": "r²SCAN+rVV10, on 5×3 k-points with 0.15 eV of Gaussian smearing. A charged sheet over the film draws in 3×10¹² electrons per cm², and the values come from a straight line through the potential's change in the film. The ions are frozen.", "program": "Our DFT code (PAW, 500 eV)", "known_error": "The permittivity was 5% too high on average, against 36 measured crystals. This inverse capacitance wasn't compared with measurements. A k-mesh twice as fine moved it by up to 0.3 m²/F on ten electrodes. VASP repeated it within 0.5 on five of the six stacks that had a value in both codes.", "warnings": ["Some of these results are doubtful; see the notes after them."], "errors_from_the_lines_bend_and_any_leak_alone": {"permittivity": 0.09, "inverse_capacitance_m2_per_F": 0.3}, "electronic_permittivity": 5.9, "inverse_interface_capacitance_m2_per_F": 1.4, "added_oxide_thickness_A": 0.5, "notes_on_the_results": {"warnings": ["The gate stack's results may be inaccurate because the permittivity varies by 1.5% near the middle of the film. Use a thicker film of one material."]}}, "bulk_crystal": {"method": "The dielectric response of the film's bulk crystal in r²SCAN+rVV10, along the film's normal, at 0 K and in a fixed cell", "program": "our DFT code", "known_error": "Against measurements, the electronic value was 5% too high on average (41 crystals). The static one was a median of 5% off (43), but up to 60% too high where a mode is soft, and over three times too high in rutile.", "pressure_at_this_lattice_GPa": -1.0, "static_permittivity": 54.2, "electronic_permittivity": 6.12}, "structure": {"about": "As relaxed above. The first 108 atoms are the film's.", "cell_in_the_plane_A": [[1.893, 5.121], [-9.463, 5.121]], "symbols": "O Ti O O Ti O O Ti O O Ti O O Ti O O Ti O O Ti O O Ti O O Ti O O Ti O O Ti O O Ti O O Ti O O Ti O O Ti O O Ti O O Ti O O Ti O O Ti O O Ti O O Ti O O Ti O O Ti O O Ti O O Ti O O Ti O O Ti O O Ti O O Ti O O Ti O O Ti O O Ti O O Ti O O Ti O O Ti O O Ti O O Ru O O Ru O O Ru O O Ru O O Ru O O Ru O O Ru O O Ru O O Ru O O Ru O O Ru O O Ru O O Ru O O Ru O O Ru O O Ru O O Ru O O Ru O O Ru O O Ru O O Ru O O Ru O O Ru O O Ru O", "positions_A": "-5.74 6.24 39.54; -5.74 7.84 38.67; -3.84 8.35 38.88; -7.63 4.68 38.14; -5.74 5.06 38.13; -5.74 6.90 37.17; -5.74 4.65 36.09; -5.74 6.41 35.24; -3.84 6.81 35.16; -5.74 8.30 34.61; -5.74 3.55 34.53; -5.74 5.36 33.71; -3.84 8.29 32.58; -5.74 4.98 31.78; -3.84 5.36 31.68; -5.74 6.84 31.10; -3.84 7.21 31.02; -5.74 3.92 30.22; -3.84 6.86 29.09; -5.74 3.58 28.30; -5.75 9.06 28.17; -5.74 5.41 27.61; -3.84 5.79 27.55; -3.87 7.62 26.74; -3.84 5.45 25.64; -3.87 7.29 24.81; -5.75 7.62 24.62; -5.76 4.00 24.15; -7.65 4.35 23.88; -3.85 6.18 23.28; -5.85 9.15 21.91; -3.91 5.79 21.34; -5.79 6.43 21.23; -3.77 7.54 20.58; -5.65 8.04 20.14; -6.93 4.71 19.73; -0.06 1.12 39.53; -0.06 2.72 38.67; -7.63 8.35 38.88; -0.06 4.68 38.13; -7.63 10.18 38.12; -0.06 1.78 37.16; -7.63 9.77 36.08; -0.06 1.28 35.24; -7.63 6.81 35.16; -0.06 3.18 34.60; -7.63 8.67 34.52; -0.06 0.24 33.69; -7.63 8.29 32.56; -7.63 10.09 31.77; -7.63 5.36 31.67; -0.06 1.71 31.10; -7.63 7.20 30.97; -7.63 9.03 30.20; -7.64 6.85 29.04; -7.63 8.66 28.29; -0.05 3.92 28.16; -0.06 0.28 27.58; -7.64 5.77 27.44; -7.62 7.60 26.68; -7.66 5.42 25.51; -7.64 7.23 24.78; -0.05 2.50 24.63; -7.63 9.10 24.07; -0.04 4.37 23.90; -7.63 6.17 23.14; 0.09 4.01 21.92; -7.60 5.77 21.24; 0.05 1.18 21.00; -7.65 7.73 19.74; -0.06 3.01 20.30; -0.12 4.94 19.56; -1.95 6.24 39.54; -3.84 2.72 38.67; -1.95 3.23 38.88; -3.84 4.68 38.14; -1.95 5.06 38.12; -1.95 6.90 37.17; -1.95 4.65 36.08; -1.95 6.40 35.24; -1.95 1.68 35.16; -3.84 3.18 34.61; -1.95 3.54 34.52; -1.95 5.36 33.70; -1.95 3.17 32.56; -1.95 4.97 31.77; -0.06 5.35 31.66; -1.95 6.84 31.11; -1.95 2.08 30.98; -1.95 3.91 30.20; -1.95 1.73 29.05; -1.94 3.54 28.29; -3.84 3.93 28.19; -1.94 5.41 27.61; -0.06 5.78 27.45; -1.92 2.48 26.70; -0.05 5.41 25.53; -1.92 2.11 24.77; -3.83 2.52 24.75; -1.93 3.98 24.08; -3.82 4.37 24.16; -1.91 1.05 23.19; -3.93 3.96 22.30; -0.08 5.85 21.19; -1.97 6.07 21.27; -2.00 2.60 20.77; -3.86 2.97 20.84; -4.07 4.54 19.95; -5.47 5.58 6.00; -5.97 7.18 6.91; -4.23 6.46 7.75; -7.11 6.44 8.21; -6.85 4.67 9.07; -4.71 8.01 9.94; -5.66 5.45 10.38; -5.91 7.22 11.24; -4.27 6.43 12.10; -7.10 6.43 12.54; -6.86 4.65 13.39; -4.73 7.99 14.24; -5.67 5.41 14.71; -5.91 7.19 15.56; -4.24 6.42 16.32; -7.04 6.40 16.93; -7.01 4.61 17.73; -5.02 7.72 18.42; -7.37 8.14 6.00; 1.60 4.62 6.91; -6.12 9.02 7.75; 0.46 3.88 8.21; 0.72 2.11 9.07; -8.49 5.45 9.93; -7.55 8.01 10.38; 1.66 4.66 11.24; -6.16 8.99 12.09; 0.47 3.88 12.54; 0.71 2.10 13.38; -8.50 5.44 14.22; -7.57 7.99 14.72; 1.67 4.68 15.54; -6.13 9.01 16.31; 0.56 3.93 16.94; 0.73 2.06 17.69; -8.69 5.42 18.26; 0.20 5.58 6.00; -2.19 2.06 6.91; -0.44 1.34 7.75; -1.43 6.44 8.21; -1.17 4.67 9.08; -0.92 2.89 9.94; 0.02 5.45 10.38; -2.13 2.10 11.24; -0.48 1.32 12.09; -1.43 6.45 12.54; -1.18 4.67 13.39; -0.93 2.91 14.24; 0.01 5.47 14.71; -2.09 2.14 15.57; -0.42 1.37 16.32; -1.31 6.50 16.93; -1.13 4.70 17.78; -0.88 2.83 18.57; -3.58 3.02 6.00; -4.08 4.62 6.91; -2.33 3.90 7.75; -5.21 3.88 8.21; -3.06 7.23 9.07; -2.82 5.45 9.94; -3.76 2.89 10.38; -4.02 4.66 11.24; -2.37 3.88 12.10; -5.21 3.87 12.54; -3.08 7.22 13.40; -2.83 5.44 14.25; -3.78 2.88 14.74; -3.99 4.65 15.58; -2.30 3.94 16.42; -5.16 3.88 17.00; -3.18 7.17 17.66; -2.62 5.65 18.51"}, "run_times": ["structure search with the learned potential PET-MAD and D3 (180 atoms): 534 s on 16 vCPUs (AMD EPYC).", "r²SCAN+rVV10 relaxation of the stack in our DFT code (180 atoms): 606 s on 32 vCPUs (AMD EPYC).", "r²SCAN+rVV10 gating of the stack with frozen ions in our DFT code (180 atoms): 731 s on 32 vCPUs (AMD EPYC).", "r²SCAN+rVV10 gating of the stack with relaxed ions in our DFT code (180 atoms): 1,944 s on 60 vCPUs (AMD EPYC).", "r²SCAN+rVV10 dielectric response of the bulk crystal in our DFT code (6 atoms): 31 s on 16 vCPUs (AMD EPYC)."]}